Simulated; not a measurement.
{"formula": "TiSnS3", "space_group": "P2_1/m", "property": "one free layer's structure and bands, and the energy to peel it off the crystal", "method": {"name": "r²SCAN+rVV10", "program": "dft", "known_error": "In our tests its exfoliation energies lay within the wide scatter of measurements for three crystals and 35% under the one measurement for a fourth, and of gapless layers only graphene has been compared, whose work function it put 0.3 eV too low."}, "notes": ["The layer's values leave out spin–orbit coupling.", "The shortest contact between the crystal's layers is S–S.", "The layer was relaxed with about 14 Å of vacuum between its images, keeping its symmetry, and wasn't tested for distortions or unstable vibrations. Its cell is converged to about 0.3% by its stress, with any steps made between relaxations in fixed cells.", "The space group and the ground state are the bulk crystal's, as are the sizes of the errors in the later notes, though their warnings about the method hold for the layer too."], "caution": "Some of these results are doubtful; see the notes after them.", "structure": {"free_layer": {"layer_group_in_its_standard_setting": "p2_1/m11", "cell": {"a": 3.559, "b": 6.877, "gamma": 90.0}, "columns": ["element", "x", "y", "height_Å"], "atoms": [["Ti", 0.25, 0.9413, -1.592], ["Ti", 0.75, 0.0588, 1.592], ["Sn", 0.75, 0.4572, -1.765], ["Sn", 0.25, 0.5428, 1.765], ["S", 0.25, 0.6559, -3.009], ["S", 0.75, 0.0974, -2.823], ["S", 0.75, 0.7939, -0.142], ["S", 0.25, 0.2061, 0.142], ["S", 0.25, 0.9026, 2.823], ["S", 0.75, 0.3441, 3.009]], "relaxed_in": "r²SCAN+rVV10"}, "bulk_crystal": {"cell": {"a": 6.897, "b": 3.567, "c": 8.724, "beta": 92.36}, "sites": [["Ti", "2e", 0.0659, 0.25, 0.1779], ["Sn", "2e", 0.4469, 0.25, 0.7931], ["S", "2e", 0.0768, 0.25, 0.6799], ["S", "2e", 0.3577, 0.25, 0.3448], ["S", "2e", 0.7889, 0.25, 0.9862]], "relaxed_in": "r²SCAN+rVV10", "starting_structure": "a calculated one from the Alexandria database"}}, "values": {"exfoliation_energy_meV_per_Å2": 19.4, "exfoliation_energy_meV_per_atom": 48, "exfoliation_energy_from_a_better_stacking_meV_per_Å2": 19.7, "layer_band_gap_eV": 0.0, "layer_states_at_fermi_level_per_eV_per_atom": 0.17, "layer_band_overlap_eV": 0.1, "layer_work_function_eV": 5.45, "layer_magnetic_order": "none", "layer_thickness_between_outermost_nuclei_Å": 6.02, "layer_strain_when_freed_percent": {"least": -0.3, "greatest": -0.2}, "layer_spacing_in_the_crystal_Å": 8.72, "shortest_contact_between_layers_Å": 3.57}, "ground_state": {"method": "r²SCAN+rVV10", "program": "dft", "energy_above_hull_meV_per_atom": 85, "magnetic_order": "none"}, "notes_on_the_results": {"notes": ["By an estimate from runs of rigid layers, the crystal would gain 0.3 meV/Å² by sliding its layers to another stacking.", "The layer's bands overlap only slightly, and the method makes gaps too narrow, so the real layer may have one.", "The remaining notes are on the crystal's structure and ground state.", "Another structure of this formula, one built by analogy with a form of HfSnS₃, in space group Pnma, lies 85 meV per atom below the crystal.", "The ground state's bands, in r²SCAN+rVV10, touch or overlap only slightly, and that functional can close a real gap."]}, "run_times": {"this_property": ["r²SCAN+rVV10 single point, 13 runs (10 atoms): from 10 s (128 k-points, cell with vacuum) to 28 s (1,024 k-points) on 16 vCPUs, summing to 4.2 min.", "r²SCAN+rVV10 relaxation in a fixed cell, 4 runs (10 atoms, 128 k-points, cell with vacuum): from 15 s to 19 s (both of those: 6 steps) on 16 vCPUs (AMD EPYC), summing to 67 s.", "r²SCAN+rVV10 single point with band energies, 2 runs (10 atoms, 128 k-points, cell with vacuum): 10 s (bands at 26 k-points) and 18 s (bands at 148 k-points) on 16 vCPUs (AMD EPYC).", "Together these used 92 vCPU-minutes."]}}